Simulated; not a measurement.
{"formula": "Cs2Ag2CaBr6", "space_group": "C2/m", "property": "effective masses", "method": {"name": "r²SCAN+rVV10 without spin–orbit coupling or phonons, as the bare bands' conductivity masses, averaged over each edge's carriers at 300 K", "program": "The DFT code and BoltzTraP2 26.3.1", "known_error": "In our tests against HSE06 with spin–orbit coupling, r²SCAN's mean masses were 8% off for the electrons of 12 semiconductors and 13% off for the holes of nine, which were mostly too light."}, "notes": ["A carrier's mass is the harmonic mean over directions.", "The distance to the next band is the least at one k-point, among the states within 0.1 eV of the edge.", "Coordinates of k are in the reciprocal axes of the conventional cell.", "The remaining notes are on the crystal's structure and ground state.", "r²SCAN+rVV10 puts Cu's and Ag's filled d levels too high, so such a compound's gap is typically 1 to 2 eV too narrow, and can close."], "structure": {"cell": {"a": 14.779, "b": 7.793, "c": 7.744, "beta": 120.36}, "sites": [["Cs", "4i", 0.2452, 0, 0.7089], ["Ag", "4i", 0.4216, 0, 0.2969], ["Ca", "2a", 0, 0, 0], ["Br", "4i", 0.2234, 0, 0.159], ["Br", "8j", 0.044, 0.2508, 0.3011]], "relaxed_in": "r²SCAN+rVV10", "starting_structure": "a calculated one from the Alexandria database"}, "values": {"electron_mass_mₑ": 0.4, "electron_masses_by_direction_mₑ": {"along b": 0.36, "along a": 0.37, "normal to the ab plane": 0.52}, "electron_density_of_states_mass_mₑ": 0.4, "effective_density_of_conduction_states_at_300_K_per_cm3": 6.3e+18, "conduction_bottom_at": "Γ", "distance_to_the_next_conduction_band_eV": 1.29, "hole_mass_mₑ": 1.3, "hole_masses_by_direction_mₑ": {"along b": 0.72, "at 18° from a": 1.3, "at 18° from the normal to the ab plane": 7.5}, "hole_density_of_states_mass_mₑ": 1.8, "effective_density_of_valence_states_at_300_K_per_cm3": 5.8e+19, "valence_top_at": "zone-boundary point k = (0, 0, 0.5)", "distance_to_the_next_valence_band_eV": 0.06}, "ground_state": {"method": "r²SCAN+rVV10", "program": "dft", "energy_above_hull_meV_per_atom": 55, "magnetic_order": "none"}, "run_times": {"this_property": ["r²SCAN+rVV10 single point with band energies, 6 runs (11 atoms, 3×3×3 k-mesh): from 12 s (bands at 46 k-points) to 28 s (bands at 320 k-points) on 16 vCPUs (Intel Xeon), summing to 1.8 min.", "BoltzTraP2, band interpolation and Boltzmann transport (11 atoms, 3 bands, 573 irreducible k-points): 15 s on 4 vCPUs (AMD EPYC).", "Together these used 30 vCPU-minutes."]}}